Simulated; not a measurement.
{"material": "amorphous Ge₃₃Te₄₉S₁₈", "nominal_atomic_percent": {"Ge": 33.0, "S": 18.0, "Te": 49.0}, "how_its_cells_were_made": "A learned potential (a NEP) cooled 6 melts of about 100 atoms (starting temperature 1200 K) at 0.7 K/ps, under 0.3 GPa, and another, PET-MAD, annealed them. VASP, in r²SCAN+rVV10 without spin, then relaxed each glass's atoms and volume at 0 K. The melts were cooled under a load, which was chosen to bring six trial glasses near their measured densities. So fast a quench leaves more disorder than a real glass has, and the composition may really crystallise or unmix.", "cell": "Number 2 of 6. One cell's values scatter about the glass's.", "atoms_in_the_cell": {"Ge": 33, "S": 18, "Te": 49}, "structure": {"method": "A learned potential's quench, last relaxed in r²SCAN+rVV10 by our DFT code.", "cubic_cell_side_angstrom": 14.707, "positions_angstrom": {"Ge": [[10.63, 9.19, 0.97], [12.05, 14.16, 6.32], [0.67, 12.42, 8.21], [5.29, 10.73, 10.73], [10.39, 2.46, 7.9], [3.58, 4.05, 13.66], [14.44, 4.69, 11.06], [1.45, 5.02, 14.37], [3.79, 10.05, 1.73], [9.34, 3.45, 13.16], [13.76, 10.8, 4.59], [5.15, 12.93, 3.51], [2.75, 3.78, 6.27], [9.88, 0.76, 0.77], [3.05, 3.42, 2.49], [6.31, 8.12, 8.13], [6.07, 8.23, 3.7], [8.88, 14.2, 4.25], [4.96, 3.9, 9.05], [11.44, 6.15, 13.08], [9.84, 1.87, 4.03], [9.13, 8.61, 5.68], [11.98, 8.5, 7.57], [4.6, 6.77, 0.73], [9.06, 5.23, 10.13], [11.96, 12.01, 14.14], [2.86, 13.57, 10.87], [1.72, 12.82, 2.14], [14.63, 14.24, 14.62], [12.33, 6.86, 3.87], [3.82, 0.85, 4.59], [10.72, 4.38, 1.79], [8.54, 10.65, 13.03]], "S": [[8.53, 9.39, 0.2], [12.75, 4.88, 2.97], [2.31, 13.92, 0.35], [8.8, 13.91, 1.88], [2.85, 12.83, 8.69], [11.28, 1.91, 2.18], [0.12, 3.4, 14.54], [4.15, 8.78, 14.64], [8.32, 2.16, 14.7], [11.14, 13.36, 4.45], [5.13, 5.73, 13.55], [2.97, 12.85, 4.08], [14.13, 11.95, 13.87], [1.66, 10.6, 1.66], [11.37, 11.24, 1.49], [6.43, 6.74, 2.05], [5.73, 0.33, 3.33], [3.99, 8.99, 3.71]], "Te": [[11.98, 2.49, 9.94], [6.82, 2.9, 7.09], [8.18, 9.99, 8.04], [0.73, 10.15, 6.85], [14.3, 3.4, 8.7], [12.64, 7.85, 14.63], [0.54, 4.27, 5.01], [4.72, 0.69, 11.21], [14.66, 14.36, 6.62], [10.09, 8.3, 9.41], [6.24, 11.72, 5.6], [0.91, 7.26, 13.21], [6.5, 6.78, 5.82], [8.86, 6.03, 13.5], [11.4, 10.44, 5.95], [0.49, 14.59, 11.17], [11.32, 14.53, 13.55], [4.5, 2.34, 0.65], [1.88, 6.28, 10.76], [6.43, 6.11, 9.9], [3.28, 5.75, 7.82], [14.19, 12.09, 10.5], [5.03, 0.41, 7.02], [2.41, 5.98, 2.04], [9.13, 4.7, 7.42], [10.97, 10.67, 12.1], [7.87, 10.28, 3.87], [14.09, 13.61, 2.65], [8.65, 4.1, 3.72], [3.02, 2.95, 11.38], [8.69, 0.44, 7.77], [8.32, 2.7, 10.9], [14.22, 8.51, 3.25], [6.92, 9.01, 11.83], [6.92, 12.79, 10.34], [12.39, 6.57, 10.62], [3.36, 11.45, 12.33], [5.56, 11.84, 1.24], [0.82, 2.23, 3.2], [2.7, 1.7, 7.91], [14.12, 8.83, 9.04], [9.91, 7.56, 2.97], [7.42, 13.06, 12.99], [10.83, 13.49, 8.51], [4.22, 9.57, 8.62], [11.94, 2.1, 5.78], [11.97, 3.57, 13.58], [4.74, 3.57, 4.52], [12.38, 6.22, 6.39]]}}, "density": {"method": "The volume that VASP's r²SCAN+rVV10 gave after the learned potential's quench.", "known_error": "It was about 4% under the measured density in 32 chalcogenide glasses and films.", "g_per_cm3": 4.82}, "thermal_conductivity": {"method": "Calculated by the harmonic theory of Allen and Feldman, in r²SCAN+rVV10 without spin, by our plane-wave PAW DFT code. That relaxed the cell's atoms again at its volume, to 0.003 eV/Å, and found its force constants by perturbation theory, at 300 eV and Γ. They were interpolated to 4×4×4 wavevectors, with the long-ranged forces of the Born charges. A mode's diffusivity sums its couplings to the others by the heat flux, and we gave that sum's delta function a Gaussian's standard deviation of 0.37 meV, which is four spacings of the lower half of the modes. The modes have Bose–Einstein statistics, and the structure is frozen at every temperature. Anharmonicity, the long free paths of sound waves, any electrons' heat and a film's interfaces are left out.", "known_error": "It usually reads low, and it failed its check on changes. For about 35 chalcogenide glasses and films at room temperature, it gave a median of about 0.75 of the measured value, and 0.6 to 1.15 for eight in ten. Most bulk selenides read about 0.7, as did Ge₂Sb₂Te₅, the best-measured film, while one laboratory's films and two Te-rich glasses mostly read high. It followed the changes among bulk Ge–Ga–Se glasses, but among like tellurides it did worse than assuming none. Other temperatures are unchecked, and many such glasses soften or crystallise below 600 K.", "at_300_k_w_per_m_k": 0.136, "along_x_y_and_z_at_300_k_w_per_m_k": [0.129, 0.138, 0.141], "by_temperature_w_per_m_k": {"100 K": 0.126, "150 K": 0.132, "200 K": 0.134, "250 K": 0.135, "300 K": 0.136, "400 K": 0.137, "500 K": 0.137, "600 K": 0.137}}, "dielectric_response": {"method": "Perturbation theory in r²SCAN+rVV10 by our DFT code, on one shifted k-point, with the ions' part from the harmonic modes at Γ. One soft mode can dominate that part in a cell.", "known_error": "These weren't checked against measurements, and defect levels in a quenched cell's gap can inflate them. In 99 chalcogenide cells the electronic constant was a median 6% above that of a method in VASP, and the static one 9%. In this cell, the program warned that the k-points may be too few for this response.", "electronic_dielectric_constant": 11.8, "static_dielectric_constant": 19.5, "mean_born_charges_e": {"Ge": 2.32, "S": -2.07, "Te": -0.8}}, "run_times": ["r²SCAN+rVV10 relaxation, perturbation theory with a field and Allen–Feldman sums in our DFT code (100 atoms): 1,058 s on 16 vCPUs (AMD EPYC)."]}